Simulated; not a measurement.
{"formula": "Ba2CmReO6", "space_group": "Fm-3m", "property": "electric field gradients and quadrupole couplings", "method": {"name": "r²SCAN", "program": "dft", "known_error": "In our tests on 74 crystals, none a known magnet or with a U, 83 quadrupole couplings lay typically 10% from the measured ones, but small ones can be far off, and in four salts with nearly degenerate d orbitals Fe's Mössbauer splittings were mostly 1.6 to 3 times too large."}, "notes": ["The gradients are for atoms at rest. Vzz is the tensor's principal value of largest size. A coupling is the size of eQVzz/h, for the isotope's tabulated quadrupole moment Q (Stone, IAEA, INDC(NDS)-0833, 2021).", "Spin–orbit coupling is left out, which can move the gradients at and beside Cm and Re. In our tests it moved some heavy elements' by next to nothing, and Bi's in Bi₂Se₃ by over half.", "The gradients are those of the magnetic state, whose order, uneven filling of the orbitals or slight distortion can give a site a gradient or an asymmetry that the structure's symmetry forbids. Where it makes a site's atoms differ, the largest is given. An NQR line leaves out the hyperfine field of that order, which would split it.", "The remaining notes are on the crystal's structure and ground state.", "Nearly all the compounds of Cm from which the hull is built are copies of like elements' compounds, so a missing competing phase is likelier than usual.", "Without a U, r²SCAN can turn an insulating oxide or halide with moments into a metal.", "The magnetic orders were compared without spin–orbit coupling, which is strong on Re, and can change which is lowest.", "r²SCAN can give a metal moments that are too large, or that the real one lacks, and can choose the wrong order."], "structure": {"cell": {"a": 8.503}, "sites": [["Ba", "8c", 0.25, 0.25, 0.25], ["Cm", "4a", 0, 0, 0], ["Re", "4b", 0.5, 0.5, 0.5], ["O", "24e", 0.2692, 0, 0]], "relaxed_in": "r²SCAN", "starting_structure": "a guess, made by putting other elements into another crystal's structure, with its cell estimated from like compounds, by learned potentials and a fit to DFT's volumes"}, "values": {"sites": {"Ba": {"Vzz_1e21_V_per_m2": 0.0}, "Cm": {"Vzz_1e21_V_per_m2": 0.0}, "Re": {"Vzz_1e21_V_per_m2": 0.0}, "O": {"Vzz_1e21_V_per_m2": 2.0, "asymmetry": 0.0, "Vzz_axis": "along ⟨100⟩ (towards a neighbouring Re)", "isotope": "17O", "quadrupole_coupling_size_MHz": 1.24, "highest_NQR_line_MHz": 0.371}}}, "ground_state": {"method": "r²SCAN", "program": "dft", "energy_above_hull_meV_per_atom": 5, "magnetic_order": "ferrimagnetic"}, "notes_on_the_results": {"notes": ["Among the atoms of O, Vzz lies along 3 different directions.", "By Löwdin's projections, O's p orbital along the axis of Vzz holds 1.60 electrons, and the two across it 1.67 each on average. These counts move charge from anions to cations, so they compare only between sites with like neighbours, and to about 0.03 electron. In our tests an imbalance of under 0.2 electron followed the gradient poorly."]}, "run_times": {"this_property": ["r²SCAN single point with electric field gradients, 2 runs (10 atoms, spin-polarised): 23 s (11×11×11 k-mesh) and 30 s (14×14×14 k-mesh) on 16 vCPUs (Intel Xeon).", "r²SCAN single point (10 atoms, 8×8×8 k-mesh, spin-polarised): 70 s on 4 vCPUs (Intel Xeon).", "Together these used 19 vCPU-minutes."]}}